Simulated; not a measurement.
{"formula": "K4MnNp3Te8", "space_group": "R-3m", "property": "electric field gradients and quadrupole couplings", "method": {"name": "r²SCAN+rVV10", "program": "dft", "known_error": "In our tests on 74 crystals, none a known magnet or with a U, 83 quadrupole couplings lay typically 10% from the measured ones, but small ones can be far off, and in four salts with nearly degenerate d orbitals Fe's Mössbauer splittings were mostly 1.6 to 3 times too large."}, "notes": ["The gradients are for atoms at rest. Vzz is the tensor's principal value of largest size. A coupling is the size of eQVzz/h, for the isotope's tabulated quadrupole moment Q (Stone, IAEA, INDC(NDS)-0833, 2021). A site's number counts its element's sites in the structure's order.", "Spin–orbit coupling is left out, which can move the gradients at and beside Np and Te. In our tests it moved some heavy elements' by next to nothing, and Bi's in Bi₂Se₃ by over half.", "The gradients are those of the magnetic state, whose order, uneven filling of the orbitals or slight distortion can give a site a gradient or an asymmetry that the structure's symmetry forbids. Where it makes a site's atoms differ, the largest is given. An NQR line leaves out the hyperfine field of that order, which would split it.", "The remaining notes are on the crystal's structure and ground state.", "A partly filled 5f shell has several states in r²SCAN, and a calculation can end in one that is up to 0.1 eV per atom above the lowest, with another gap and another ranking of the magnetic orders. In our tests, r²SCAN's volumes for metals with moments on uranium, plutonium or americium ran from 6% too small to 15% too large.", "The ground state's moments on neptunium are the spins alone, without the orbital moments that spin–orbit coupling brings. The real moments on neptunium, and their order, may be quite different, and in many such metals they vanish.", "r²SCAN+rVV10 can give a metal moments that are too large, or that the real one lacks, and can choose the wrong order."], "caution": "Some of these results are doubtful; see the notes after them.", "values": {"sites": {"K1": {"Vzz_1e21_V_per_m2": -0.89, "asymmetry": 0.0, "isotope": "39K", "quadrupole_coupling_size_MHz": 1.29, "highest_NQR_line_MHz": 0.647}, "K2": {"Vzz_1e21_V_per_m2": -0.99, "asymmetry": 0.04, "isotope": "39K", "quadrupole_coupling_size_MHz": 1.45, "highest_NQR_line_MHz": 0.724}, "Mn": {"Vzz_1e21_V_per_m2": 0.15, "asymmetry": 0.0, "Vzz_axis": "along c", "isotope": "55Mn", "quadrupole_coupling_size_MHz": 1.23, "highest_NQR_line_MHz": 0.369}, "Np": {"Vzz_1e21_V_per_m2": null}, "Te1": {"Vzz_1e21_V_per_m2": -1.6, "asymmetry": 0.0}, "Te2": {"Vzz_1e21_V_per_m2": 7.41, "asymmetry": 0.46}}}, "structure": {"cell": {"a": 8.984, "c": 24.213}, "sites": [["K", "3a", 0, 0, 0], ["K", "9e", 0.5, 0, 0], ["Mn", "3b", 0, 0, 0.5], ["Np", "9d", 0.5, 0, 0.5], ["Te", "6c", 0, 0, 0.239], ["Te", "18h", 0.1608, 0.8392, 0.569]], "relaxed_in": "r²SCAN+rVV10", "starting_structure": "a calculated one from the Alexandria database"}, "ground_state": {"method": "r²SCAN+rVV10", "program": "dft", "energy_above_hull_meV_per_atom": 0, "magnetic_order": "ferromagnetic", "kind_of_order_is_decided_in_this_method": false}, "notes_on_the_results": {"notes": ["In 10²¹ V/m², Vzz comes out as −8.74 (asymmetry 0.96) at Np. That isn't given as a value, since the f shell may be partly filled, and this calculation can't be relied on for which of its orbitals are filled.", "By Löwdin's projections, Mn's d orbitals hold 5.32 electrons, and dxy + dx²−y² − (dxz + dyz)/2 − dz² is +0.02, with z along the axis of Vzz. These counts move charge from anions to cations, so they compare only between sites with like neighbours, and to about 0.03 electron. A positive imbalance makes Vzz more positive, but uneven p orbitals, which aren't counted, often outweigh it.", "At K1, K2, Te1 and Te2, a coarser mesh of k-points may change the gradient by up to a quarter, or by 0.04 × 10²¹ V/m² where it is small.", "Where the asymmetry is near 1, Vzz's sign and axis say little.", "The remaining notes are on the crystal's structure and ground state.", "The magnetic order is undecided, since the lowest states are too close to rank with confidence.", "The ground state's Fermi level lies about 0.5 eV below a gap of about 0.5 eV, with 1 hole between them for every 16 atoms. DFT can miss strong correlation in the 5f bands of neptunium, so the real states at the Fermi level may be quite different.", "Spin–orbit coupling takes the ground state's density of states at the Fermi level from 0.15 to 0.23 per eV per atom."]}, "run_times": {"this_property": ["r²SCAN+rVV10 single point with electric field gradients, 2 runs (16 atoms, spin-polarised): 4.5 min (196 k-points) and 6.7 min (7×7×7 k-mesh) on 16 vCPUs.", "r²SCAN+rVV10 single point (16 atoms, 8×8×8 k-mesh, spin-polarised): 8.6 min on 16 vCPUs (Intel Xeon).", "Together these used 5.3 vCPU-hours."]}}